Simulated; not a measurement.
{"formula": "BaBi2Sb", "space_group": "C2/m", "property": "orbital make-up of the electronic states", "method": {"name": "r²SCAN+rVV10, with Löwdin's projections of the states", "program": "our DFT code", "known_error": "In our tests on 61 crystals, our DFT code and VASP agreed within 0.05 eV on a centre and 1 point on a share nine times in ten, but another choice of orbitals often changes a share by 10 to 60% of itself, and typically moves a centre by 0.1 eV, or by 0.3 for an early metal's d and 0.7 for a metal's p."}, "notes": ["Our DFT code projects the states on free atoms' orbitals, made orthogonal by Löwdin's method, and our own script averages over energy, so counts and shares are approximate.", "A shell's centre is the mean energy of the middle 80% of its filled states, over all its element's atoms, and its marks are the means around their 10% and 90% points. Its count includes its share of the bonds, so a formally empty shell has one too.", "Energies are from the Fermi level, and states are counted down to −17 eV. A shell may have gaps between its marks, so its centre is a mean and needn't be a level. Weight in a distant band can pull a mark far out, and the centre too.", "Densities of states are of both spins, and are converged to about 5%, except beside narrow peaks and in dips. Those at the Fermi level are averaged over about 0.1 eV, so beside a steep edge they take in its tail.", "The rest of the states lies in shells that aren't named, such as most elements' outer s, or in no orbital, as between the atoms. Most metals' empty p shells aren't projected on, so their neighbours' counts and shares take in part of that weight.", "The empty d shell of Ba is projected on for the shares, and not for the counts.", "The d shell of Ba is wide enough to take in part of the neighbours' states, so its weight at the Fermi level can be too high.", "These states are calculated without spin–orbit coupling, which would split Ba 5p, Bi 6p and Sb 5p."], "values": {"filled_shells": {"Ba 5p": {"electrons_per_atom": 6.0, "centre_eV": -14.01, "lower_mark_eV": -14.2, "upper_mark_eV": -13.4}, "Bi 6s": {"electrons_per_atom": 1.9, "centre_eV": -10.89, "lower_mark_eV": -12.4, "upper_mark_eV": -6.9}, "Bi 6p": {"electrons_per_atom": 3.4, "centre_eV": -2.55, "lower_mark_eV": -6.4, "upper_mark_eV": -0.7}, "Sb 5s": {"electrons_per_atom": 1.8, "centre_eV": -8.91, "lower_mark_eV": -11.0, "upper_mark_eV": -5.6}, "Sb 5p": {"electrons_per_atom": 3.8, "centre_eV": -2.31, "lower_mark_eV": -5.8, "upper_mark_eV": -0.7}}, "states_at_the_fermi_level_per_eV_per_atom": 0.37, "mean_states_per_eV_per_atom_in_ranges_from_the_fermi_level": {"−1.5 to 0 eV": 0.58, "−0.3 to 0 eV": 0.37, "0 to 0.3 eV": 0.41, "0 to 1.5 eV": 0.52}, "shares_at_the_fermi_level_percent": {"Bi 6p": 51, "Sb 5p": 24, "Ba 5d": 15, "Bi 6s": 3, "Sb 5s": 2, "the rest": 4}, "states_at_the_fermi_level_per_eV_per_atom_of_its_element": {"Ba 5d": 0.23, "Bi 6s": 0.026, "Bi 6p": 0.38, "Sb 5s": 0.034, "Sb 5p": 0.36}}, "structure": {"cell": {"a": 12.211, "b": 4.315, "c": 5.73, "beta": 112.19}, "sites": [["Ba", "2a", 0, 0, 0], ["Bi", "4i", 0.2123, 0, 0.6567], ["Sb", "2d", 0, 0.5, 0.5]], "relaxed_in": "r²SCAN+rVV10", "starting_structure": "a calculated one from the Alexandria database"}, "ground_state": {"method": "r²SCAN+rVV10", "program": "our DFT code", "energy_above_hull_meV_per_atom": 76, "magnetic_order": "none"}, "notes_on_the_results": {"notes": ["Within 1.5 eV of the Fermi level the density of states, per eV and atom and averaged over about 0.1 eV, is highest (0.90) at −1.25 eV. Within 1.5 eV of the Fermi level it is lowest (0.36) at −0.20 eV."]}, "run_times": {"this_property": ["Our DFT code, r²SCAN+rVV10 single point with density of states, 2 runs (4 atoms, 567 k-points, 3,328-point k-mesh for the density of states): 36 to 44 s each on 16 vCPUs (Intel Xeon).", "Of these, the runs added for the analysis of the shells (methods run: r²SCAN+rVV10) used 12 vCPU-minutes.", "Of these, the runs added for the analysis of the Fermi level (methods run: r²SCAN+rVV10) used 9.6 vCPU-minutes.", "A calculation may also rest on runs that weren't added for it."]}}